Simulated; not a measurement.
{"formula": "Ag2Cr3NbS8", "space_group": "C2", "property": "magnetic ground state among collinear orders", "method": {"name": "r²SCAN", "program": "dft", "known_error": "On insulators without a U in our tests, it told rightly whether a magnet has a net moment or is an antiferromagnet in 124 of 135, missed measured ordered moments by 0.4 μB on average, and gave an order to 9 of 22 that really have none. Its competing phases and elements may have used one too. Put on one zero, their energies agreed within 0.13 meV per atom in nine of ten, but about one magnetic run in fifty ended in another state."}, "notes": ["The moments are spins alone, and a site's is that within a sphere whose radius is about 0.4 of its atom's shortest bond.", "A label such as Cr1 counts that element's sites, in the structure's order."], "caution": "Some of these results are doubtful; see the notes after them.", "structure": {"cell": {"a": 12.443, "b": 7.289, "c": 7.247, "beta": 124.69}, "sites": [["Ag", "4c", 0.1299, 0, 0.8757], ["Cr", "2a", 0, 0.4804, 0], ["Cr", "4c", 0.2494, 0.2348, 0.4968], ["Nb", "2b", 0, 0.5196, 0.5], ["S", "4c", 0.0083, 0.719, 0.2501], ["S", "4c", 0.0158, 0.2645, 0.2657], ["S", "4c", 0.2342, 0.4863, 0.2673], ["S", "4c", 0.2386, 0.4806, 0.712]], "relaxed_in": "r²SCAN", "starting_structure": "a calculated one from the Materials Project"}, "values": {"magnetic_order": "ferromagnetic", "kind_of_order_is_decided_in_this_method": false, "net_moment_μB_per_formula_unit": 9.0, "magnetisation_T": 0.39, "site_moments_μB": {"Cr1": 2.78, "Cr2": 2.78, "Nb": 0.12, "S1": -0.04, "S2": -0.07, "S3": -0.08, "S4": -0.06}, "list_of_orders": [{"order": "parallel spins", "energy_meV_per_magnetic_atom": 0}, {"order": "spins opposed in none of the Cr1–Cr2 pairs at 3.62 Å, none of the Cr2–Cr2 pairs at 3.64 Å and all at 6.21 Å", "energy_meV_per_magnetic_atom": 0.8}, {"order": "spins opposed in none of the Cr1–Cr2 pairs at 3.62 Å, half of the Cr2–Cr2 pairs at 3.64 Å and all at 6.21 Å", "energy_meV_per_magnetic_atom": 11.5}, {"order": "spins opposed in all of the Cr1–Cr2 pairs at 3.62 Å, none of the Cr2–Cr2 pairs at 3.64 Å and all at 6.21 Å", "energy_meV_per_magnetic_atom": 32}]}, "ground_state": {"method": "r²SCAN", "program": "dft", "energy_above_hull_meV_per_atom": 12}, "notes_on_the_results": {"notes": ["By their coarse meshes of k-points, the list's energies can be several meV off.", "The magnetic order is undecided, since the lowest states are too close to rank with confidence. One of them has opposed spins and no net moment, and the values are for another.", "This is the lowest state found from 11 collinear starts. The list's distances and energies, per Cr, are from rougher runs with fewer k-points, on the structure relaxed from parallel spins. With the full k-points, and relaxed only where that promised a gain, the best other state lies 0.9 meV per Cr higher. The gap depends on the order: in r²SCAN and on the same k-points, another state, with opposed spins and no net moment, has a gap that is 0.06 eV wider. The list leaves out further states, from +27 up.", "Calculated moments can open a gap as narrow as this crystal's in one that is really a metal, as r²SCAN's do in TaSe₂, though a real gap may also be wider."]}}